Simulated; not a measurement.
{"formula": "MnPtAl", "space_group": "P6_3/mmc", "property": "optical response and colour of a metal", "method": {"name": "r²SCAN", "program": "dft", "known_error": "In our tests on 21 metals, its reflectance near 633 nm missed the measured one by 4 percentage points in the median, but by 19 to 28 in copper, TiN and AuAl₂, and in an earlier test by 38 in VN."}, "notes": ["The spectrum is that of independent particles, without local fields or spin–orbit coupling. The free electrons' damping isn't calculated, but taken as 0.1 eV. The transitions between bands are smeared by 0.1 eV, and their lifetimes, which would smooth peaks and dips, are left out.", "A reflectance is a flat surface's at normal incidence, and the colour is that of its mirror reflection in daylight. They and ε are means over polarisations. The film is free-standing and has that mean ε, and the sunlight is AM1.5G. The sphere is far smaller than the wavelength, and a value for a range is a mean over photon energy.", "These are the figures of the magnetic order that is given, and can change much with that order. The plasma energy and colour can be far off if the moments are false.", "The lowest plasmon is taken as the first energy at which ε₁ rises through zero with an ε₂ under 2, or under 5 if that zero is sharp. The strongest peak of energy loss can lie far higher. Over 8 eV ε₁ often grazes zero, so the plasmon can be many eV wide, and another zero could have counted. Its energy hasn't been tested against measurement.", "The remaining notes are on the crystal's structure and ground state.", "r²SCAN can give a metal moments that are too large, or that the real one lacks, and can choose the wrong order.", "r²SCAN's large moments on Mn made several metals' volumes over 5% too large in our tests."], "values": {"unscreened_plasma_energy_of_free_electrons_eV": 6.47, "least_unscreened_plasma_energy_over_polarisations_eV": 6.29, "polarisation_of_plasmon_and_onset": "none, as they are those of the mean ε", "lowest_plasmon_eV": 17.78, "interband_onset_eV": null, "reflectance_percent": {"450 nm": 49, "550 nm": 55, "633 nm": 56, "650 nm": 57}, "permittivity_at_633_nm": {"ε1": -4.4, "ε2": 18}, "interband_ε2": {"0.5 eV": 44, "0.75 eV": 28, "1 eV": 15, "1.25 eV": 15, "1.5 eV": 13, "2 eV": 17, "3 eV": 9.7, "5 eV": 6.8}, "plasmonic_quality_−ε1/ε2_at_633_nm": 0.25, "colour_CIELAB": {"L*": 79, "a*": 0, "b*": 6, "C*": 6}, "sunlight_absorbed_by_an_opaque_piece_percent": 37, "daylight_through_a_10_nm_film_percent": 30, "width_of_hyperbolic_range_eV": 0.0, "absorption_of_a_small_sphere_in_water_um2_per_um3": {"400 to 700 nm": 21, "700 to 1350 nm": 6.7}, "mean_interband_ε2_from_800_to_2500_nm": 21}, "structure": {"cell": {"a": 4.328, "c": 5.506}, "sites": [["Mn", "2a", 0, 0, 0], ["Pt", "2c", "1/3", "2/3", 0.25], ["Al", "2d", "1/3", "2/3", 0.75]], "relaxed_in": "r²SCAN", "starting_structure": "a calculated one from the Materials Project"}, "ground_state": {"method": "r²SCAN", "program": "dft", "energy_above_hull_meV_per_atom": 0, "magnetic_order": "ferromagnetic"}, "notes_on_the_results": {"notes": ["The free electrons' plasma energy is 6.47 eV (6.3 across c and 6.8 along c). The mean ε₁ first rises through zero at 3.80 eV, but with an ε₂ of 7.6 that is too damped to count as a plasmon. The lowest zero that is sharp, or has little loss, is the plasmon at 17.78 eV. By axis, the lowest plasmons are: none under 8 eV (a zero at 3.00 eV is too damped) across c and 7.71 eV (a zero at 1.61 eV is too damped) along c.", "Up to 8 eV, the mean ε₂ of the transitions between bands has local peaks of 18 at 1.9 eV and 9.9 at 4.2 eV. It is already over 1 at 0.3 eV, the lowest energy that is looked at, so no onset is given. A clear window, in which it stays under 1 just above the plasmon, is looked for only where the plasmon lies under 5 eV.", "At 633 nm, depending on the polarisation, it reflects 54% across c and 62% along c, a contrast of 8 points.", "Between 0.5 and 5 eV, a small sphere of it in water absorbs with its most prominent peak at 3.76 eV, where its cross-section for each volume is 44 μm² per μm³ and ε is −0.48 + 7.7i for the polarisation that absorbs most. By 5 eV that cross-section has risen further, to 68. The sphere's plasmon needs ε₁ near −3.5 and a small ε₂.", "From 4.17 eV to 5.50 eV, ε₁ is negative for one polarisation and positive for another, and that is the widest of several such stretches. But to count as hyperbolic it has to be larger in size than ε₂ in both, and no such range is 0.05 eV wide. Within that stretch it comes nearest at 4.25 eV, where ε is 1.3 + 8.5i across c and −1.9 + 13i along c."]}, "run_times": {"this_property": ["r²SCAN single point with independent-particle optics (6 atoms, 1,440 k-points, 48 empty bands, spin-polarised): 92 min on 4 vCPUs (AMD EPYC)."]}}